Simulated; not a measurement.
{"formula": "Cu2ZnSiTe3S", "space_group": "Cm", "property": "point defect", "of": {"defect": "Si vacancy"}, "method": {"name": "HSE06 supercell at one k-point, with the atoms held where r²SCAN left them after a search in PBEsol, and corrected for its size", "program": "VASP 6.6.1, with our DFT code for the band gap and the permittivities, and pydefect 0.10.1 for the correction", "known_error": "This sort of defect wasn't checked systematically, but donors' levels deeper than 0.1 eV were 0.3 eV from measured ones on average, and anion vacancies' 0.5 eV."}, "notes": ["Charges from +2 to −4 were calculated, in a supercell of 48 atoms whose images lie 10.8 Å apart. There, at one mean-value k-point, away from Γ, VASP relaxed 40 defect structures with PBEsol, and then, with r²SCAN, the best at each charge that the defect held. A relaxation stops, often at its first step in the second functional, once it is predicted to gain under 4 meV more in the first or 8 meV in the second, and that gain is counted. One that runs out of steps may have up to 50 meV left. The size correction (after Kumagai and Oba) uses a static permittivity of 11.8 to 12.3 by axis.", "The remaining notes are on the crystal's structure and ground state.", "r²SCAN puts Cu's and Ag's filled d levels too high, so such a compound's gap is typically 0.6 to 1.1 eV too narrow, and can close."], "caution": "Some of these results are doubtful; see the notes after them.", "structure": {"cell": {"a": 8.15, "b": 8.236, "c": 7.008, "beta": 124.71}, "sites": [["Cu", "4b", 0, 0.2234, 0], ["Zn", "2a", 0.4683, 0, 0.4627], ["Si", "2a", 0.0046, 0, 0.4626], ["Te", "2a", 0.6222, 0, 0.2084], ["Te", "4b", 0.12, 0.2422, 0.7334], ["S", "2a", 0.1074, 0, 0.2331]], "relaxed_in": "r²SCAN", "starting_structure": "a calculated one from the Open Quantum Materials Database"}, "values": {"host_band_gap_eV": 1.11}, "ground_state": {"method": "r²SCAN", "program": "our DFT code", "energy_above_hull_meV_per_atom": 48, "magnetic_order": "none"}, "notes_on_the_results": {"notes": ["VASP then ran HSE06 on seven of the defect's structures and on the perfect cell, with the atoms held. Those are the states that were stable in r²SCAN or might become so, and the hybrid hasn't tested any other charge. The valence-band top is the perfect cell's highest level, moved by r²SCAN's step from its k-point to the true top, and the gap of 1.1 eV is HSE06's by our DFT code. These values leave out spin–orbit coupling, which narrows the ground state's gap by 0.06 eV.", "The study in r²SCAN has these doubts. The closed shell at a charge of 0 came out unstable beside a stable open one, from whose structure it wasn't started. So a lower form or spin of it may have been missed, and its energy and levels aren't settled. That charge may be the lowest in mid-gap, so the energy there isn't settled. The hybrid ran only on its structures, so a level beside a charge of 0 isn't settled here either.", "A carrier is widely spread in the hybrid. In so small a cell its exchange with itself and the size correction then make its level too deep, so that isn't settled. In our tests such acceptors came out 0.15 to 0.35 eV deeper than measured.", "As the Fermi level rises through the gap, the defect's charge seems to go from +2 to +1, then 0, then −1, then −2, then −3. (+2/+1) lies 0.20 eV above the valence-band top and 0.91 eV below the conduction-band bottom. (+1/0) isn't settled, and came out 0.30 eV above the valence-band top and 0.81 eV below the conduction-band bottom. (0/−1) isn't settled, and came out 0.39 eV above the valence-band top and 0.72 eV below the conduction-band bottom. (−1/−2) isn't settled, and came out 0.55 eV above the valence-band top and 0.55 eV below the conduction-band bottom. (−2/−3) lies 1.00 eV above the valence-band top and 0.11 eV below the conduction-band bottom.", "Counting from the valence-band top, the study from r²SCAN's energies, in the same gap, has (+2/+1) at 0.25 eV; (+1/−1) at 0.38 eV; (−1/−3) at 0.73 eV; (−3/−4) at 1.04 eV. Not all of that study's levels are settled.", "At a charge of −3, with one unpaired electron and 33% of the atoms' spin on one Te, its nearest S (at first 2.20 Å away) moves about 0.15 Å outwards, and its 3 nearest Te (at first 2.54 to 2.56 Å away) move about 0.1 Å inwards. At a charge of −2, with two unpaired electrons and 44% of the atoms' spin on three Te, its nearest S (at first 2.20 Å away) moves about 0.15 Å outwards, and its 3 nearest Te (at first 2.54 to 2.56 Å away) move about 0.1 Å inwards. At a charge of −1, with one unpaired electron and 42% of the atoms' spin on two Te and one S, its nearest S (at first 2.20 Å away) moves about 0.2 Å outwards, and its 3 nearest Te (at first 2.54 to 2.56 Å away) move about 0.1 Å inwards. At a charge of 0, its nearest S (at first 2.20 Å away) moves about 0.25 Å outwards, and its 3 nearest Te (at first 2.54 to 2.56 Å away) move by up to 0.1 Å outwards and 0.8 Å inwards, and two Te have formed a bond of 3.02 Å. At a charge of +1, with one unpaired electron and 64% of the atoms' spin on one S and two Te, one Te atom nearby moves 2.6 Å, into the empty site, and then has 1 S at 2.62 Å and 2 Te at 2.83 Å.", "At a charge of 0 and −1 a carrier has a wide orbital, which in so small a cell gains up to 0.11 eV too much by exchange with itself, so it may be bound that much less.", "At a charge of −2 or above, the vacancy's holes can bond the anions around it in many ways. So further starting structures brought those anions together, or moved one towards the empty site. The most promising new structures, if any, were also relaxed in r²SCAN, and count where it finds them clearly lower. A still lower one isn't ruled out. That near the valence-band top, and at so high a charge, (+2/+1) may not lie in the gap at all, given the error of the correction for the cell's size. That near the conduction-band bottom, and at so high a charge, (−2/−3) may not lie in the gap at all, given the error of the correction for the cell's size.", "Each charge's spin was chosen at a k-point that splits degenerate levels, and in PBEsol unless another came close there, so a higher one may be the true one. At a charge of +1 it has in effect become Te on Si's site beside a vacancy of Te. No barrier to that change was calculated, so a plain vacancy may persist, with other levels. Only the nearest neighbours are listed, so longer bonds may be left out."]}, "run_times": {"this_property": ["Our DFT code, r²SCAN single point (8 atoms, 60 k-points): 8 s on 4 vCPUs (Intel Xeon 6975P-C).", "Our DFT code, HSE06 single point with band energies (8 atoms, 75 k-points, bands at 3 k-points): 1.8 min on 16 vCPUs (AMD EPYC).", "Our DFT code, r²SCAN single point with band energies (8 atoms, 100 k-points, bands at 4 k-points): 17 s on 4 vCPUs (Intel Xeon Platinum 8488C).", "Our DFT code, r²SCAN DFPT Γ-point phonons, permittivity and Born charges with their ground state (8 atoms, 200 k-points, further k-points of its own for the field's response): 2.2 min on 16 vCPUs (AMD EPYC).", "pydefect, finite-size charge corrections, 41 runs: 1 to 3 s each on 4 vCPUs, summing to 87 s.", "Its runs, timed or not, include those on the perfect crystal, and the semilocal search for the defect's structures."]}}